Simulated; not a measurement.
{"series": "Interstitial H inside the electrode, for orthorhombic Hf₀.₅Zr₀.₅O₂ between electrodes, by the electrode", "what_changes": "the electrode", "about": "These values are gathered from the members' own records, and the series may have further members that aren't given here. A pair of members is compared in the methods that have both. The methods disagree on it if two put it in opposite orders, each by more than any stated margin, and it's otherwise too close to tell if one is within that margin. Signs are counted likewise. A percentage is null where the mean size is within the margin. Agreement between methods doesn't show that they're right.", "quantities": [{"quantity": "the formation energy at the electrode's Fermi level, with atoms from their elements, in eV", "methods_and_checks": ["Plane-wave PAW DFT, with waves that fade out about a cutoff of 510 eV and end at 561, a shifted 2×2×1 k-mesh and 0.2 eV of Gaussian smearing, extrapolated to none. The meta-GGA r²SCAN relaxed all the atoms, and so did the screened hybrid HSE06 for a defect that was put over 3.5 Å into the oxide. The other values, with the meta-GGA LAK's and the GGA PBEsol's, are single points on r²SCAN's structures. Each functional's last run had a search for lower electronic states, and a free spin unless a note says otherwise. A hybrid gives the oxide the widest gap of these, and is the least suited to the metal. Against 10 measured barriers for electrons, in stacks with stoichiometric interfaces, HSE06 was 1.34 eV off on average (42% of their size), mostly too low. That failed our check, as it did no better between like cases than predicting no change. Against 8 measured barriers for electrons, in stacks with oxidised interfaces, HSE06 was 0.80 eV off on average (25% of their size), mostly too low. That failed our check, as it did no better between like cases than predicting no change. A defect's shift of the barrier had the measured sign in 9 of 9 cases in HSE06, as a median over sites, though 7 of those medians were under 0.1 eV. No formation energy or size of a shift was checked. The members also differ in their sites' own bonding. Each stack has its own density, of 6 to 11 × 10¹³ defects per cm², and no energy is corrected to a lone defect."], "members": [{"member": "TiN(111) with 5.6 more O per nm², 2.6 Å inside the electrode from interface 1", "note": "In LAK, r²SCAN and PBEsol the oxide's inner atoms hold a little charge at the Fermi level, in the tails of the electrode's states or in states of their own. The clean oxide has filled states of its own in its gap, 1.1 eV under the Fermi level in r²SCAN. With a free spin HSE06 makes a false magnet of this electrode (0.19 μB on its average atom), so its values here have no spin. The oxide's first layer at interface 1 is polarised the other way, which makes a head-to-head wall about 5 Å in, with an extra O atom. The Zr atoms at the head-to-head wall can trap electrons, which then count in the charge state of a defect beside them.", "HSE06": 2.12, "LAK": 2.25, "r²SCAN": 2.14, "PBEsol": 1.92}, {"member": "TiN(111), 2.6 Å inside the electrode from interface 1", "note": "In HSE06, LAK, r²SCAN and PBEsol the oxide's inner atoms hold a little charge at the Fermi level, in the tails of the electrode's states or in states of their own. With a free spin HSE06 makes a false magnet of this electrode (0.10 μB on its average atom), so its values here have no spin. In LAK and r²SCAN the spins of far atoms differ from the clean stack's, which adds noise to that energy.", "HSE06": 2.08, "LAK": 2.15, "r²SCAN": 2.09, "PBEsol": 1.93}, {"member": "W(001) with 6.0 more O per nm², 3.1 Å inside the electrode from interface 2", "HSE06": 0.62, "LAK": 0.84, "r²SCAN": 0.68, "PBEsol": 0.46}, {"member": "W(001), 3.0 Å inside the electrode from interface 1", "note": "In PBEsol the oxide's inner atoms hold a little charge at the Fermi level, in the tails of the electrode's states or in states of their own. At interface 2 the electrode has drawn O outwards, so that the oxide's outer layers there are rebuilt and have O vacancies of their own.", "HSE06": 0.52, "LAK": 0.72, "r²SCAN": 0.6, "PBEsol": 0.4}], "agreement": {"margin": 0.05, "all methods": {"on_each_member's_sign": {"agree": 4, "disagree": 0}, "on_each_pair's_order": {"agree": 5, "disagree": 0, "too_close_to_tell": 1}}, "LAK against HSE06": {"on_each_member's_sign": {"agree": 4, "disagree": 0}, "on_each_pair's_order": {"agree": 5, "disagree": 0, "too_close_to_tell": 1}, "mean_difference": 0.155, "mean_absolute_difference_as_percent_of_the_mean_size": 11.6, "mean_absolute_difference_in_changes_between_members_as_percent_of_their_mean_size": 8.3}, "r²SCAN against HSE06": {"on_each_member's_sign": {"agree": 4, "disagree": 0}, "on_each_pair's_order": {"agree": 5, "disagree": 0, "too_close_to_tell": 1}, "mean_difference": 0.0425, "mean_absolute_difference_as_percent_of_the_mean_size": 3.2, "mean_absolute_difference_in_changes_between_members_as_percent_of_their_mean_size": 4.0}, "PBEsol against HSE06": {"on_each_member's_sign": {"agree": 4, "disagree": 0}, "on_each_pair's_order": {"agree": 5, "disagree": 0, "too_close_to_tell": 1}, "mean_difference": -0.158, "mean_absolute_difference_as_percent_of_the_mean_size": 11.8, "mean_absolute_difference_in_changes_between_members_as_percent_of_their_mean_size": 4.0}}}, {"quantity": "the shift of the electron barrier at the nearer interface, scaled in proportion to 10¹⁴ defects per cm², in eV", "methods_and_checks": ["Plane-wave PAW DFT, with waves that fade out about a cutoff of 510 eV and end at 561, a shifted 2×2×1 k-mesh and 0.2 eV of Gaussian smearing, extrapolated to none. The meta-GGA r²SCAN relaxed all the atoms, and so did the screened hybrid HSE06 for a defect that was put over 3.5 Å into the oxide. The other values, with the meta-GGA LAK's and the GGA PBEsol's, are single points on r²SCAN's structures. Each functional's last run had a search for lower electronic states, and a free spin unless a note says otherwise. A hybrid gives the oxide the widest gap of these, and is the least suited to the metal. Against 10 measured barriers for electrons, in stacks with stoichiometric interfaces, HSE06 was 1.34 eV off on average (42% of their size), mostly too low. That failed our check, as it did no better between like cases than predicting no change. Against 8 measured barriers for electrons, in stacks with oxidised interfaces, HSE06 was 0.80 eV off on average (25% of their size), mostly too low. That failed our check, as it did no better between like cases than predicting no change. A defect's shift of the barrier had the measured sign in 9 of 9 cases in HSE06, as a median over sites, though 7 of those medians were under 0.1 eV. No formation energy or size of a shift was checked. The members also differ in their sites' own bonding. Each stack has its own density, of 6 to 11 × 10¹³ defects per cm², and no energy is corrected to a lone defect."], "members": [{"member": "TiN(111) with 5.6 more O per nm², 2.6 Å inside the electrode from interface 1", "note": "In LAK, r²SCAN and PBEsol the oxide's inner atoms hold a little charge at the Fermi level, in the tails of the electrode's states or in states of their own. The clean oxide has filled states of its own in its gap, 1.1 eV under the Fermi level in r²SCAN. With a free spin HSE06 makes a false magnet of this electrode (0.19 μB on its average atom), so its values here have no spin. The oxide's first layer at interface 1 is polarised the other way, which makes a head-to-head wall about 5 Å in, with an extra O atom. The Zr atoms at the head-to-head wall can trap electrons, which then count in the charge state of a defect beside them.", "HSE06": 0.06, "LAK": 0.05, "r²SCAN": 0.05, "PBEsol": 0.03}, {"member": "TiN(111), 2.6 Å inside the electrode from interface 1", "note": "In HSE06, LAK, r²SCAN and PBEsol the oxide's inner atoms hold a little charge at the Fermi level, in the tails of the electrode's states or in states of their own. With a free spin HSE06 makes a false magnet of this electrode (0.10 μB on its average atom), so its values here have no spin. In LAK and r²SCAN the spins of far atoms differ from the clean stack's, which adds noise to that energy.", "HSE06": 0.0, "LAK": 0.0, "r²SCAN": -0.02, "PBEsol": -0.02}, {"member": "W(001) with 6.0 more O per nm², 3.1 Å inside the electrode from interface 2", "HSE06": -0.01, "LAK": -0.01, "r²SCAN": 0.0, "PBEsol": 0.0}, {"member": "W(001), 3.0 Å inside the electrode from interface 1", "note": "In PBEsol the oxide's inner atoms hold a little charge at the Fermi level, in the tails of the electrode's states or in states of their own. At interface 2 the electrode has drawn O outwards, so that the oxide's outer layers there are rebuilt and have O vacancies of their own.", "HSE06": 0.0, "LAK": 0.0, "r²SCAN": 0.0, "PBEsol": 0.0}], "agreement": {"margin": 0.02, "all methods": {"on_each_member's_sign": {"agree": 1, "disagree": 0, "too_close_to_tell": 3}, "on_each_pair's_order": {"agree": 3, "disagree": 0, "too_close_to_tell": 3}}, "LAK against HSE06": {"on_each_member's_sign": {"agree": 1, "disagree": 0, "too_close_to_tell": 3}, "on_each_pair's_order": {"agree": 3, "disagree": 0, "too_close_to_tell": 3}, "mean_difference": -0.0025, "mean_absolute_difference_as_percent_of_the_mean_size": null, "mean_absolute_difference_in_changes_between_members_as_percent_of_their_mean_size": 14.3}, "r²SCAN against HSE06": {"on_each_member's_sign": {"agree": 1, "disagree": 0, "too_close_to_tell": 3}, "on_each_pair's_order": {"agree": 3, "disagree": 0, "too_close_to_tell": 3}, "mean_difference": -0.005, "mean_absolute_difference_as_percent_of_the_mean_size": null, "mean_absolute_difference_in_changes_between_members_as_percent_of_their_mean_size": 47.6}, "PBEsol against HSE06": {"on_each_member's_sign": {"agree": 1, "disagree": 0, "too_close_to_tell": 3}, "on_each_pair's_order": {"agree": 3, "disagree": 0, "too_close_to_tell": 3}, "mean_difference": -0.01, "mean_absolute_difference_as_percent_of_the_mean_size": null, "mean_absolute_difference_in_changes_between_members_as_percent_of_their_mean_size": 66.7}}}]}